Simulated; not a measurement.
{"formula": "YNiSb", "space_group": "F-43m", "property": "point defect", "of": {"defect": "Y vacancy"}, "method": {"name": "r²SCAN supercell at one k-point, searched from several starting structures in PBEsol, corrected for its size, and set against HSE06's band edges", "program": "VASP 6.6.1, with our DFT code for the band edges and the permittivity, and pydefect 0.10.1 for the correction"}, "caution": "Some of these results are doubtful; see the notes after them.", "structure": {"cell": {"a": 6.33}, "sites": [["Y", "4a", 0, 0, 0], ["Ni", "4c", 0.25, 0.25, 0.25], ["Sb", "4b", 0.5, 0.5, 0.5]], "relaxed_in": "r²SCAN", "starting_structure": "a measured one from the Crystallography Open Database"}, "values": {"host_band_gap_eV": 0.44, "stable_charges": [0, -1, -2], "transition_levels": [{"charges": "0/-1", "above_valence_band_eV": 0.13, "below_conduction_band_eV": 0.31}, {"charges": "-1/-2", "above_valence_band_eV": 0.31, "below_conduction_band_eV": 0.13}], "formation_energy_with_fermi_level_at_valence_band_top_eV": {"0": 2.12, "-1": 2.25, "-2": 2.55, "-3": 3.0}, "formation_energy_with_fermi_level_in_mid_gap_eV": 2.02, "growth_for_these_energies": {"favours_the_defect": "most", "chemical_potentials_from_elements_at_0_K_eV": {"Y": -2.46}, "in_equilibrium_with": ["solid NiSb from the Materials Project"]}, "opposite_growth": {"chemical_potentials_from_elements_at_0_K_eV": {"Y": -0.9}, "in_equilibrium_with": ["solid YSb from the Materials Project", "solid Y₅Ni₁₉ (structure by analogy)"], "adds_to_formation_energy_eV": 1.56}, "unpaired_electrons": {"0": 3, "-1": 2, "-2": 1}}, "ground_state": {"method": "r²SCAN", "program": "our DFT code", "energy_above_hull_meV_per_atom": 0, "magnetic_order": "none"}, "notes_on_the_results": {"notes": ["Charges from +3 to −3 were calculated, in a supercell of 48 atoms whose images lie 11.0 Å apart. There, at one mean-value k-point, away from Γ, VASP relaxed 19 defect structures with PBEsol, and then, with r²SCAN, the best at each charge that the defect held. A relaxation stops, often at its first step in the second functional, once it is predicted to gain under 4 meV more in the first or 8 meV in the second, and that gain is counted. One that runs out of steps may have up to 50 meV left. The size correction (after Kumagai and Oba) uses a static permittivity of 19.7.", "Aligned by the mean electrostatic potential, HSE06's valence-band top lies 0.12 eV below r²SCAN's, and its conduction-band bottom 0.06 eV below r²SCAN's, whose gap is 0.38 eV with the supercell's settings. These values leave out spin–orbit coupling, which narrows the ground state's gap by 0.04 eV. Unless it is said below, a deep level stays put while those edges move, so its depth changes by that edge's shift.", "At a charge of 0, with three unpaired electrons and 77% of the atoms' spin on four Ni, its 4 nearest Ni (at first 2.74 Å away) move about 0.15 Å inwards, and its 6 nearest Sb (at first 3.17 Å away) move about 0.05 Å inwards. At a charge of −1, with two unpaired electrons and 69% of the atoms' spin on three Ni, its 4 nearest Ni (at first 2.74 Å away) move about 0.1 Å inwards, and its 6 nearest Sb (at first 3.17 Å away) move about 0.05 Å inwards. At a charge of −2, with one unpaired electron and 66% of the atoms' spin on two Ni, its 4 nearest Ni (at first 2.74 Å away) move by under 0.05 Å on average, and its 6 nearest Sb (at first 3.17 Å away) move about 0.05 Å inwards.", "That near the conduction-band bottom, and at so high a charge, (−1/−2) may not lie in the gap at all, given the error of the correction for the cell's size.", "With the Fermi level at the valence-band top, the formation energy is 4.12 eV at a charge of +3. By these runs that charge is never stable, and in a larger cell the defect may not keep it.", "The size correction reaches 1.6 eV, so the energy at a charge of −3 is less sure. The charge −1 is stable by only 0.09 eV, which is within this method's error, so it may not be stable at all. Each charge's spin was chosen at a k-point that splits degenerate levels, and in PBEsol unless another came close there, so a higher one may be the true one.", "The remaining notes are on the crystal's structure and ground state.", "Without spin–orbit coupling, a narrow gap in r²SCAN of a compound of Sb, Te, Hg or Tl can be too wide as well as too narrow."], "on_the_method": {"known_error": "This sort of defect wasn't checked systematically, but donors' levels deeper than 0.1 eV were 0.4 eV from measured ones on average, and anion vacancies' 0.6 eV; formation energies were 0.5 eV off for Schottky and Frenkel pairs, nearly all in halides, and a like calculation of neutral oxygen vacancies was 0.8 eV off."}}, "run_times": {"this_property": ["Our DFT code, r²SCAN single point (3 atoms, 5×5×5 k-mesh): 6 s on 4 vCPUs (AMD EPYC).", "Our DFT code, HSE06 single point with band energies (3 atoms, 6×6×6 k-mesh, bands at 1 k-point): 15 s on 16 vCPUs (AMD EPYC).", "Our DFT code, r²SCAN single point with band energies (3 atoms, 7×7×7 k-mesh, bands at 4 k-points): 5 s on 4 vCPUs (AMD EPYC).", "Our DFT code, r²SCAN DFPT Γ-point phonons, permittivity and Born charges with their ground state (3 atoms, 7×7×7 k-mesh, further k-points of its own for the field's response): 22 s on 4 vCPUs (AMD EPYC).", "pydefect, finite-size charge corrections, 22 runs: 2 to 3 s each on 4 vCPUs (AMD EPYC), summing to 50 s.", "Its runs, timed or not, include those on the perfect crystal, and any on an element, but not those behind its hull of competing phases."]}}